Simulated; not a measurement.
{"step": "W((CH3)3CN)(N(CH3)2)* → W((CH3)3CN)* + N(CH3)2*", "face": "W(110)", "about": "Part of a network of reactions for the thermal atomic layer deposition of W on itself. The slab was cut from the crystal at rev-vdW-DF2's lattice (a = 3.172 Å), and is 6.7 Å thick, with its lowest 50% of atoms held. In rev-vdW-DF2's tests of this slab with Cl, CO and an adatom, a finer k-mesh than the energies' moved an energy of adsorption by up to 0.04 eV (2.1%), a wider cell (where the site was the same) by 0.010 eV (0.5%), and more held layers by 0.02 eV (0.8%), where the percentages are of those energies' mean size.", "method": "Plane-wave PAW DFT in our DFT code. rev-vdW-DF2 made the structures and vibrations, from starts that learned potentials proposed, and r²SCAN+rVV10, optB88-vdW and RPBE are single points on those structures. optB88-vdW is close kin to rev-vdW-DF2, so their agreement shows little, and RPBE has no dispersion, so it binds large fragments too weakly. A star marks what is adsorbed. Each fragment is alone in its cell on a clean face, where a film that grows is crowded and rough. Energies are electronic, with no zero-point energy unless they say so. The slab is W64, with its lowest 32 atoms held, in a cell of 1.14 nm² by 25 Å, with a dipole correction. Its k-mesh is 3×3 for structures and 3×3 for energies, which are extrapolated from a Gaussian smearing of 0.2 eV. Each energy had a search for lower electronic states. rev-vdW-DF2's also tested for a magnet, and the other methods have spin only where it found one. Wavenumbers are with the slab held still, so by the reduced mass the stretch of a bond to one of its atoms is too low, by up to about half where that atom is much the lighter. Reactants and products are each at their lowest found, and apart, from runs that aren't among those timed here. Atoms count as bonded within 1.22 times the sum of their covalent radii plus 0.1 Å, and hollows of different stacking aren't told apart.", "search": "The learned potential PET-MAD began 18 scans and 40 guesses with the bonds half made, and refined the lowest, which it also tried at 24 other places. Another learned potential climbed from 32 copies of the lowest tops. DFT tried 3 of the lowest paths, and a lower one may exist. Moves between sites and conformers are taken to be faster than the step. One calculator jumped between all these structures, which is the likely cause of any warning on its trajectory's energy.", "known_errors": ["Against 15 barriers of small molecules on Ru, Rh, Ir and NiAl, derived from measurements (three are those of functionals that match molecular beams, one of them RPBE), the mean absolute error was 0.41 eV (46% of the mean size) in rev-vdW-DF2, 0.50 (55%) in r²SCAN+rVV10, 0.35 (39%) in optB88-vdW and 0.16 (18%) in RPBE. On average rev-vdW-DF2 put the 7 from the gas 0.56 eV (77%) too low, the 5 splittings on the surface 0.29 eV (31%) too low and the 3 recombinations 0.28 eV (22%) too high. In rev-vdW-DF2, 29 differences between them of over 0.2 eV (0.87 on average) were 58% off, and 86% had the right sign. So rev-vdW-DF2 missed our pass mark (0.2 eV and 25%, with differences under 50% off and 85% right in sign). RPBE met it. Trends between faces are barely tested. No measured case had a halogen, a precursor or a large ligand, or was on Mo or a silicide.", "In all 26 whole reactions that were checked against tabulated enthalpies (of metal halides, carbonyls and RuO₄), all four methods put the way from the gaseous precursor to the film too far uphill, by a mean 1.6 to 1.9 eV a molecule (47% to 57% of the mean size). Their spread doesn't show this error, and how it's shared among the steps is unknown.", "A random 162 steps were searched again on PET-MAD alone, about three times as hard and from another seed. In rev-vdW-DF2 its top was over 0.1 eV lower (about 14% of a typical barrier) in 24, and that much higher in 11. Only 10 of the lower ones were converged saddles that lead to the products, and those were at most 0.5 eV lower.", "As a test of the program alone, VASP made r²SCAN+rVV10 single points on the same structures for 1099 steps of smaller fragments without spin. Its barriers differed from our DFT code's by a mean 0.004 eV (0.6% of their mean size), and by at most 0.03."], "outcome": "The top is a saddle that was converged on DFT's forces, with a negative curvature along its mode. DFT relaxations from its two sides gave the structures before and after it. Those could stop at 0.05 eV/Å, so either may be a shelf and no true minimum.", "top_above_the_reactants_eV": {"rev-vdW-DF2": 1.25, "r²SCAN+rVV10": 1.31, "optB88-vdW": 1.26, "RPBE": 1.3, "range": "0.06 eV, 5% of their mean size (0.06 eV without RPBE)"}, "reaction_energy_eV": {"rev-vdW-DF2": 0.18, "r²SCAN+rVV10": 0.09, "optB88-vdW": 0.29, "RPBE": 0.51, "range": "0.42 eV, 157% of their mean size (0.20 eV without RPBE)", "signs": "agree"}, "rates": {"about": "By transition-state theory, at kT/h over the highest in free energy of the top and the two sides, with no tunnelling, diffusion or count of equivalent paths. Where two fragments meet, a constant is per site, and is to be multiplied by both coverages. The adsorbate's atoms vibrate harmonically on a rigid slab, with imaginary modes and those under 50 cm⁻¹ raised to that, which understates the entropy of what is loosely bound.", "°C": [200, 300, 400], "forward": {"rev-vdW-DF2_zero_point_change_to_the_top_eV": -0.05, "rev-vdW-DF2_prefactor_over_the_top_at_300_°C_per_s": "1.1e+13", "log10_rate_constant_per_s": {"rev-vdW-DF2": [0.3, 2.5, 4.1], "r²SCAN+rVV10": [-0.4, 2.0, 3.6], "optB88-vdW": [0.1, 2.4, 4.0], "RPBE": [-0.3, 2.1, 3.7], "range": [0.7, 0.5, 0.5], "range_without_RPBE": [0.7, 0.5, 0.5]}}, "backward": {"rev-vdW-DF2_zero_point_change_to_the_top_eV": -0.02, "rev-vdW-DF2_prefactor_over_the_top_at_300_°C_per_s": "2.5e+13", "log10_rate_constant_per_s": {"rev-vdW-DF2": [2.2, 4.2, 5.6], "r²SCAN+rVV10": [0.5, 2.8, 4.4], "optB88-vdW": [3.1, 5.0, 6.2], "RPBE": [5.1, 6.6, 7.6], "range": [4.6, 3.8, 3.2], "range_without_RPBE": [2.6, 2.2, 1.8]}}}, "in_rev-vdW-DF2": {"apart": {"W((CH3)3CN)(N(CH3)2)*": "W to 4 W; N to 1 W (×2)", "W((CH3)3CN)*": "W to 4 W; N to 3 W", "N(CH3)2*": "N to 2 W"}, "along_the_path": {"before": {"eV_against_the_top_on_the_structures_mesh": -1.24, "parting_W1–N20_Å": 2.15, "bonded": "W to 4 W; N to 1 W (×2)"}, "top": {"eV_against_the_top_on_the_structures_mesh": 0.0, "parting_W1–N20_Å": 3.02, "bonded": "W to 4 W; N to 1 W; N to 2 W"}, "after": {"eV_against_the_top_on_the_structures_mesh": -0.22, "parting_W1–N20_Å": 3.83, "bonded": "W to 4 W; N to 1 W; N to 2 W"}}, "at_the_top": {"bonds_to_the_slab_Å": {"W1–W(s)": [2.55, 2.56, 2.82, 2.88], "N15–W(s)": [1.99], "N20–W(s)": [2.17, 2.6]}, "own_bonds_Å": {"C2–C6": 1.53, "C6–C7": 1.53, "C6–C11": 1.54, "W1–N15": 1.94, "C6–N15": 1.47, "C16–N20": 1.48, "N20–C21": 1.48}, "bader_charge_e": -0.98, "bader_charges_e": {"W1": 0.39, "C2": 0.02, "C6": 0.36, "C7": 0.02, "C11": -0.01, "N15": -1.17, "C16": 0.3, "N20": -1.11, "C21": 0.3}, "work_function_eV": {"clean": 5.02, "with_it": 3.59}, "d_band_centre_of_the_bonded_atoms_when_clean_eV": 0.0, "largest_move_of_a_slab_atom_Å": 0.27, "wavenumbers_cm-1": "199i 40 45 51 82 93 97 133 168 169 174 218 227 233 256 261 277 283 284 321 341 383 452 484 495 615 772 886 891 896 926 969 988 994 1006 1052 1086 1093 1153 1161 1191 1196 1328 1331 1355 1359 1372 1379 1400 1409 1412 1416 1417 1430 1431 1441 1445 2802 2824 2871 2882 2893 2899 2904 2929 2943 2953 2970 2977 2991 3004 3007", "structure_Å": "W1 0.00 0.00 1.98; C2 3.58 -0.94 3.64; H3 4.01 -1.19 4.63; H4 4.21 -1.41 2.87; H5 3.62 0.15 3.49; C6 2.15 -1.46 3.54; C7 2.12 -2.98 3.69; H8 2.52 -3.28 4.67; H9 2.74 -3.45 2.90; H10 1.09 -3.37 3.58; C11 1.28 -0.81 4.64; H12 1.65 -1.05 5.64; H13 0.24 -1.18 4.58; H14 1.28 0.29 4.54; N15 1.59 -1.09 2.23; C16 -3.19 0.11 2.90; H17 -2.50 -0.03 3.76; H18 -3.19 -0.85 2.34; H19 -4.20 0.28 3.31; N20 -2.76 1.23 2.04; C21 -2.79 2.44 2.88; H22 -2.40 3.32 2.33; H23 -3.82 2.67 3.22; H24 -2.14 2.31 3.77; W(s) -0.92 -1.33 0.00; W(s) -1.79 1.25 0.10; W(s) 1.85 -1.27 0.26; W(s) 0.95 1.35 0.03; W(s) -4.48 1.33 0.08"}}, "doubts": ["Some of these results are doubtful; see the notes after them."], "notes_on_the_results": {"doubts": ["W((CH3)3CN)* has a ligand that touches its W only by another atom than the usual N, which is 3.53 Å away.", "W((CH3)3CN)* is 0.68 eV higher in rev-vdW-DF2 in the lowest pose found with no bond past the usual limit."]}, "run_times": ["a search for a fragment's poses with the learned potential PET-MAD (88 atoms): 579 s on 16 vCPUs (AMD EPYC).", "a search for a step's saddles with the learned potential PET-MAD (88 atoms): 921 s on 16 vCPUs (AMD EPYC).", "rev-vdW-DF2 search for a saddle and its ends in our DFT code, with the learned potential PET-MAD choosing the steps, 2 runs (88 atoms): 639 to 6,566 s each on 16 vCPUs (Intel Xeon).", "rev-vdW-DF2 relaxation of a slab in our DFT code (64 atoms): 78 s on 16 vCPUs (Intel Xeon).", "rev-vdW-DF2 single point on a slab in our DFT code, with a search for lower electronic states, 3 runs (64 to 88 atoms): 122 to 410 s each on 16 vCPUs (AMD EPYC, Intel Xeon).", "r²SCAN+rVV10 single point on a slab in our DFT code, with a search for lower electronic states, 2 runs (64 to 88 atoms): 151 to 214 s each on 16 vCPUs (AMD EPYC).", "optB88-vdW single point on a slab in our DFT code, with a search for lower electronic states, 2 runs (64 to 88 atoms): 45 to 91 s each on 16 vCPUs (AMD EPYC).", "RPBE single point on a slab in our DFT code, with a search for lower electronic states, 2 runs (64 to 88 atoms): 29 to 123 s each on 16 vCPUs (AMD EPYC, Intel Xeon).", "searches for saddles and their ends with a learned potential, and not DFT (88 atoms): 13 s on one shared H100.", "rev-vdW-DF2 force constants of an adsorbate by finite differences in our DFT code, 4 runs (88 atoms): 1,138 to 2,606 s each on 16 vCPUs (AMD EPYC, Intel Xeon)."]}